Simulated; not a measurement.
{"formula": "Na4MnNp3N8", "space_group": "P-1", "property": "relaxed structure and formation energy", "method": {"name": "r²SCAN", "program": "dft", "known_error": "On compounds of Pa to Cm in our tests, with or without rVV10, it missed over 50 measured formation enthalpies by 0.07 to 0.08 eV per atom and 147 volumes by 2.2% on average. Its competing phases and elements may have used any of our builds."}, "notes": ["A learned potential took the relaxation's first steps, and DFT finished it. No distortion of lower symmetry was looked for, except any that an order of spins or orbitals brings, so the crystal may be unstable against one.", "The values with spin–orbit coupling rest on a further run, with no atom moved and the spins started along c. All the others leave it out. With Pa to Cm we haven't tested the coupling's effect on the formation energy against measurement, and it can differ much between functionals and between programs.", "In our tests the cohesive energies of 22 transition metals missed by 0.4 eV per atom on average, and a compound carries its elements' errors in proportion.", "In our tests the cohesive energies of Th to Cm missed by up to 1 eV per atom.", "A label such as Na1 counts that element's sites, in the structure's order.", "Our list of phases has no other structure of this formula, so none was compared.", "One of its competing phases is an azide, and r²SCAN makes azides too stable beside N₂. In our tests without dispersion, 11 metal azides all came out below their measured formation enthalpies (Gray and Waddington, 1956, Proc. R. Soc. Lond. A 235, 106), by 0.5 to 1.1 eV for each N₃ group. So an azide can seem stable though the real one would release energy by giving off N₂.", "A partly filled 5f shell has several states in r²SCAN, and a calculation can end in one that is up to 0.1 eV per atom above the lowest, with another gap and another ranking of the magnetic orders. An order of the 5f electrons can distort a crystal far more here than it really does: in our tests it strained a cubic one by 3.5%.", "The moments on neptunium are the spins alone, without the orbital moment, which opposes the spin and is usually as large or larger. The real moments on neptunium, and their order, may be quite different, or they may vanish.", "Neptunium has no stable isotope, so this crystal is radioactive.", "Its two gaps alone don't show whether spin–orbit coupling has inverted the bands.", "With spin–orbit coupling a gap in r²SCAN is usually too narrow, unless the bands are inverted, so it needn't be nearer the real one than the gap without.", "r²SCAN can choose the wrong magnetic order, or give one to a crystal that really has none."], "values": {"formation_energy_eV_per_atom": -0.926, "energy_above_hull_meV_per_atom": 40, "cohesive_energy_eV_per_atom": 4.61, "band_gap_eV": 0.3, "density_g_per_cm3": 7.26, "volume_Å3_per_atom": 13.86, "magnetic_order": "ferrimagnetic", "kind_of_order_is_decided_in_this_method": true, "net_moment_μB_per_formula_unit": 6.0, "formation_energy_with_spin_orbit_eV_per_atom": -0.963, "band_gap_with_spin_orbit_eV": 0.18, "dimensions_of_bonding": 3, "is_polar": false, "nearest_neighbours_Å": {"Np–N": 1.97, "Mn–N": 2.03, "Na–N": 2.45}, "neighbours": {"Na1": "6 N (2 at 2.53, 2 at 2.63 and 2 at 2.68 Å) [NaN₆ octahedron, angles 76 to 104°]", "Na2 and Na4": "6 N at 2.51 to 2.84 Å [NaN₆ octahedron, uneven bonds, angles 78 to 102°]", "Na3": "6 N (2 at 2.45, 2 at 2.57 and 2 at 2.69 Å) [NaN₆ octahedron, angles 76 to 104°]", "Mn": "6 N (2 at 2.03, 2 at 2.15 and 2 at 2.67 Å) and 2 Np at 3.26 Å", "Np1": "6 N (2 at 2.08, 2 at 2.24 and 2 at 2.43 Å), 2 Mn at 3.26 Å, 6 Na (2 at 3.35, 2 at 3.42 and 2 at 3.49 Å) and 4 Np (2 at 3.40 and 2 at 3.49 Å) [NpN₆ octahedron, uneven bonds, angles 77 to 103°]", "Np2": "6 N (2 at 1.99, 2 at 2.28 and 2 at 2.34 Å, the nearest two 180° apart), 4 Np (2 at 3.26 and 2 at 3.49 Å), 6 Na (2 at 3.35, 2 at 3.42 and 2 at 3.49 Å) and 2 Mn at 3.40 Å [NpN₆ octahedron, uneven bonds, angles 79 to 101°]", "Np3": "6 N (2 at 1.97, 2 at 2.25 and 2 at 2.34 Å, the nearest two 180° apart), 4 Np (2 at 3.26 and 2 at 3.40 Å) and 6 Na (2 at 3.35, 2 at 3.42 and 2 at 3.49 Å) [NpN₆ octahedron, uneven bonds, angles 82 to 98°]", "N1": "1 Mn at 2.03 Å, 2 Np at 2.24 and 2.28 Å and 3 Na (1 at 2.57, 1 at 2.63 and 1 at 2.84 Å)", "N2": "2 Np at 1.99 and 2.25 Å, 3 Na (1 at 2.45, 1 at 2.58 and 1 at 2.59 Å) and 1 Mn at 2.67 Å", "N3": "2 Np at 2.08 and 2.34 Å, 1 Mn at 2.15 Å and 3 Na (1 at 2.53, 1 at 2.69 and 1 at 2.78 Å)", "N4": "3 Np (1 at 1.97, 1 at 2.34 and 1 at 2.43 Å) and 3 Na (1 at 2.51, 1 at 2.59 and 1 at 2.68 Å)"}, "shortest_distances_of_other_pairs_Å": {"Na–Na": 3.26, "Na–Mn": 3.35}, "lowest_mixture_of_other_formulas": [{"formula": "NaNpN2", "space_group": "C2/m", "share_of_atoms": 0.75, "formation_energy_eV_per_atom": -1.157, "structure_is_from": "OQMD"}, {"formula": "Na2MnN2", "space_group": "Ibam", "share_of_atoms": 0.125, "formation_energy_eV_per_atom": -0.383, "structure_is_from": "Alexandria"}, {"formula": "MnN", "space_group": "Fm-3m", "share_of_atoms": 0.075, "formation_energy_eV_per_atom": -0.587, "structure_is_from": "the Materials Project"}, {"formula": "NaN3", "space_group": "C2/m", "share_of_atoms": 0.05, "formation_energy_eV_per_atom": -0.13, "structure_is_from": "the Materials Project"}], "energy_above_that_mixture_meV_per_atom": 40}, "structure": {"cell": {"a": 6.526, "b": 6.702, "c": 6.79, "alpha": 117.63, "beta": 116.72, "gamma": 93.06}, "sites": [["Na", "1a", 0, 0, 0], ["Na", "1b", 0, 0, 0.5], ["Na", "1d", 0.5, 0, 0], ["Na", "1f", 0.5, 0, 0.5], ["Mn", "1c", 0, 0.5, 0], ["Np", "1e", 0.5, 0.5, 0], ["Np", "1g", 0, 0.5, 0.5], ["Np", "1h", 0.5, 0.5, 0.5], ["N", "2i", 0.2126, 0.6729, 0.9447], ["N", "2i", 0.2466, 0.7117, 0.5216], ["N", "2i", 0.2679, 0.3236, 0.0437], ["N", "2i", 0.2882, 0.3038, 0.5242]], "relaxed_in": "r²SCAN", "before_relaxation": {"source": "a calculated one from the Alexandria database", "space_group": "C2/m", "cell": {"a": 12.165, "b": 6.511, "c": 6.747, "beta": 122.82}, "sites": [["Na", "2a", 0, 0, 0], ["Na", "2b", 0, 0.5, 0], ["Na", "4e", 0.25, 0.25, 0], ["Mn", "2c", 0, 0, 0.5], ["Np", "2d", 0, 0.5, 0.5], ["Np", "4f", 0.25, 0.25, 0.5], ["N", "4i", 0.2638, 0, 0.7111], ["N", "4i", 0.2712, 0, 0.3113], ["N", "8j", 0.025, 0.2455, 0.3271]]}}, "notes_on_the_results": {"notes": ["The hull is built from a list of measured and predicted phases of these elements, in the same method. Most of those were relaxed by a learned potential and then loosely by DFT, which in a few left the potential's cell as it was. Where a further search of such a phase's structure and magnetic order ended lower and lowers the hull, that result counts.", "The crystal's relaxation began in space group C2/m with 16 atoms in the primitive cell, and didn't keep that symmetry.", "Through their 6 N, Na1, Na2 and Na4 each share edges with 6 Na, 2 Mn and 4 Np, and corners with 6 Np. Through its 6 N, Na3 shares edges with 6 Na and 6 Np, and corners with 6 Mn. Through its 6 N, Mn shares edges with 6 Na and 6 Np, and corners with 6 Na. Through its 6 N, each Np shares edges with 6 Na, 2 Mn and 4 Np, and corners with 6 Na.", "The formation energy is relative to bcc Na, antiferromagnetic δ-Mn (lower in r²SCAN than its usual form), α-Np and N₂ molecules.", "Whether the band gap is direct is left open, since the calculated cell is nearly 4 copies of a smaller one, whose bands it folds together. r²SCAN puts the filled 5f levels of neptunium too high and the empty ones too low, so the real gap may be much wider than r²SCAN's."]}, "run_times": {"relaxation_and_ground_state": ["The learned potential PET-OMat, first guess at the structure, which DFT may not use (16 atoms): 11 s on 4 vCPUs (AMD EPYC).", "r²SCAN single point, 5 runs (16 atoms, spin-polarised): from 51 s (72 k-points, light settings) to 71 s (48 k-points) on 4 vCPUs (Intel Xeon), summing to 4.9 min.", "r²SCAN single point, 46 runs (spin-polarised): from 25 s (16 atoms, 72 k-points, light settings) to 9.6 min (64 atoms, 30 k-points, light settings) on 16 vCPUs (Intel Xeon), summing to 1.9 h.", "r²SCAN relaxation, 2 runs (16 atoms, spin-polarised): 4.6 min (180 k-points, 8 steps) and 7.0 min (72 k-points, 15 steps) on 16 vCPUs (Intel Xeon).", "r²SCAN single point with band energies, 3 runs (16 atoms, spin-polarised): from 63 s (4×4×4 k-mesh, bands at 16 k-points) to 5.5 min (240 k-points, bands at 260 k-points) on 16 vCPUs (Intel Xeon), summing to 9.4 min.", "r²SCAN+SOC single point with band energies, 2 runs (16 atoms, 4×4×4 k-mesh): 5.7 min (bands at 16 k-points) and 12 min (with a search for the band edges over many further k-points) on 16 vCPUs (Intel Xeon).", "Together these used 41 vCPU-hours."]}}